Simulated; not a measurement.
{"formula": "In3SbS6", "space_group": "P2_1/m", "property": "surface energy and band edges", "of": {"face": "(0 0 1)", "termination": "S, with In at 1.55 Å, S at 1.95 Å and In at 3.59 Å beneath it as cut"}, "method": {"name": "r²SCAN+rVV10 on a slab, with HSE06 for the band edges that are marked so", "program": "dft", "known_error": "In our tests on ten faces, ionisation energies were on average 0.4 eV off in HSE06 and 0.8 in r²SCAN, and up to 1.1 and 1.7 too low (MgO), and seven faces' affinities 0.3 and 0.4 eV off on average, and up to 0.9 and 1.2; the surface energy is untested."}, "notes": ["The cut isn't flat, but goes round some atoms.", "The cut breaks 4.9 In–S (2.61 Å) bonds per nm², for the two new faces together.", "The slab is bare and stoichiometric. A learned potential (PET-OMat) chose its cut and starting positions, from which r²SCAN+rVV10 relaxed it, with its middle held. A reconstruction may have been missed.", "The values leave out spin–orbit coupling.", "The remaining notes are on the crystal's structure and ground state.", "The gap in r²SCAN+rVV10 is typically 20 to 30% too narrow, by our tests."], "structure": {"cell": {"a": 10.661, "b": 3.86, "c": 12.474, "beta": 116.49}, "sites": [["In", "2e", 0.0292, 0.25, 0.1329], ["In", "2e", 0.2212, 0.25, 0.7125], ["In", "2e", 0.6216, 0.25, 0.4696], ["Sb", "2e", 0.4109, 0.25, 0.0915], ["S", "2e", 0.0138, 0.25, 0.7531], ["S", "2e", 0.3505, 0.25, 0.3913], ["S", "2e", 0.475, 0.25, 0.7447], ["S", "2e", 0.6463, 0.25, 0.0896], ["S", "2e", 0.8345, 0.25, 0.4341], ["S", "2e", 0.8371, 0.25, 0.9185]], "relaxed_in": "r²SCAN+rVV10", "starting_structure": "a calculated one from the Alexandria database", "slab": {"atoms": 40, "thickness_A": 22.3, "surface_cell": {"a": 3.86, "b": 10.66, "gamma": 90.0}}}, "values": {"surface_energy_J_per_m2": 0.47, "ionisation_energy_eV": 6.51, "electron_affinity_eV": 4.66, "ionisation_energy_hse06_eV": 6.79, "electron_affinity_hse06_eV": 4.51, "gap_at_face_eV": 1.85, "tensile_surface_stress_averaged_over_directions_N_per_m": 0.3, "outer_atoms_move_out_from_slab_middle_A": {"S": -0.24}}, "ground_state": {"method": "r²SCAN+rVV10", "program": "dft", "energy_above_hull_meV_per_atom": 32, "magnetic_order": "none"}, "run_times": {"this_property": ["The learned potential PET-OMat, first guess at the structure, which DFT may not use (20 atoms): 10 s on 4 vCPUs (Intel Xeon).", "The learned potential PET-OMat, screening and relaxations of candidate slabs, 3 runs (at most 128 atoms): from 45 s (1 face) to 11 min (12 faces) on 16 vCPUs (AMD EPYC), summing to 13 min.", "r²SCAN+rVV10 single point, 13 runs: from 10 s (40 atoms, 24 k-points) to 3.4 min (120 atoms, 21 k-points, cell with vacuum) on 16 vCPUs (AMD EPYC), summing to 12 min.", "r²SCAN+rVV10 single point, 6 runs: from 11 s (20 atoms, 36 k-points) to 49 s (40 atoms, 12 k-points, cell with vacuum) on 4 vCPUs, summing to 2.5 min.", "r²SCAN+rVV10 relaxation in a fixed cell, 8 runs (cell with vacuum): from 19 s (20 atoms, 10 k-points, 8 steps) to 1.7 min (120 atoms, 3 k-points, 7 steps) on 16 vCPUs, summing to 8.2 min.", "r²SCAN+rVV10 single point with band energies, 4 runs (cell with vacuum): from 34 s (40 atoms, 12 k-points, bands at 21 k-points) to 2.3 min (120 atoms, 6 k-points, bands at 11 k-points) on 16 vCPUs (AMD EPYC), summing to 5.2 min.", "r²SCAN+rVV10 single point with band energies (20 atoms, 18 k-points, bands at 1 k-point): 11 s on 4 vCPUs (AMD EPYC).", "HSE06 single point with band energies (20 atoms, 18 k-points, bands at 4 k-points): 22 s on 16 vCPUs (AMD EPYC).", "HSE06 single point (80 atoms, 2 k-points, cell with vacuum): 84 min on 32 vCPUs (AMD EPYC).", "HSE06 single point, 2 runs (cell with vacuum): 4.8 min (20 atoms, 8 k-points) and 7.0 min (40 atoms, 4 k-points) on 16 vCPUs (AMD EPYC).", "Together these used 59 vCPU-hours.", "These runs were for 5 cuts of its faces together."]}}